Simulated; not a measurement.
{"material": "amorphous Ta₀.₈Ca₀.₂O₂.₂ on GaN", "family": "amorphous insulators on GaN and silicon carbide", "design": {"channel": "GaN", "host": "Ta", "guest": "Ca", "share": 0.2, "nitrogen": 0}, "what": "one periodic stack of amorphous Ta₀.₈Ca₀.₂O₂.₂ and GaN(0001), with two interfaces", "formula": "Ca7Ga120Ta28H18N120O86", "method": "Quenched from the melt with the learned potential PET-MAD, and partly relaxed in r²SCAN with the channel's inner planes held. The barriers use this stack's line-up, HSE06 edges for the channel, and dielectric-dependent PBE0 edges for the vibrating glass. The channel is two mirrored halves, whose backs are capped with hydrogen and face each other across a gap.", "check_against_measurements": {"summary": "Barriers for holes were compared with 18 photoemission values from three groups, mostly of simple oxides on GaN. A change of insulator within one group's values was 0.63 eV off, against 1.03 eV for predicting no change, but among the metal oxides alone it was hardly better than predicting no change. Barriers for electrons failed the same check (1.6 eV off, no better than no change), and oxynitrides, the interface's own dipole and the other properties are unchecked.", "properties": {"barrier for holes": {"bar": "missed, with an error in a change of 0.63 eV, where 0.5 was allowed and predicting no change gives 1.03", "least_change_taken_as_resolved": "0.65 eV"}}, "failed": {"barrier for electrons": "an error in a change of 1.63 eV, against a bar of 0.50 and 1.60 for predicting no change"}}, "known_limit": "Against 12 measured cases on GaN and SiC, ten of this method's conduction edges were within about 0.8 eV, as often high as low. MgO's was about 3 eV too low, and that of an oxide of Al and Ti 1.5 eV too high. So a change in the barrier for electrons between insulators was no better than predicting none.", "caveats": ["By our own rule, a cell is partly crystallised if its cations' strongest Bragg peak is over half a perfect crystal's. Glassy ones have 0.15 to 0.4 of it, and some lie between.", "The hybrid's gaps of these glasses can miss those of real films by about 2 eV either way. Silica's is 9.9 eV against a measured 8.9 (Afanas'ev and Stesmans, 2000), and MgO's barriers on GaN are 2.3 eV for holes and 0.1 for electrons, against a measured 1.2 and 2.8 (Supardan and colleagues, 2019)."], "against_photoemission": "This very pair wasn't compared. In the check's Ta₂O₅ on GaN, the insulator's conduction edge over the channel's valence edge is 0.78 eV above one group's measured value, and the barrier for holes is 0.44 eV above one group's measured value. This design may miss by another amount.", "quench_ps": 13.8, "partly_crystallised": false, "strongest_bragg_peak_of_the_cations": 0.254, "barriers_ev": {"electrons": 1.366, "holes": 1.076}, "r2scan_gap_at_one_k_point_ev": 2.286, "largest_force_left_ev_angstrom": 0.077, "structure_from_learned_potential": {"lattice_angstrom": [[9.567, 5.524, 0.0], [-9.567, 5.524, 0.0], [0.0, 0.0, 48.167]], "sites_fractional": [["Ga", 0.9957, 0.4961, 0.5829], ["Ga", 0.1687, 0.8329, 0.5819], ["Ga", 0.0044, 0.9984, 0.5784], ["Ga", 0.1711, 0.3378, 0.5829], ["Ga", 0.339, 0.6666, 0.5834], ["Ga", 0.3378, 0.168, 0.5811], ["Ga", 0.5004, 0.4977, 0.5824], ["Ga", 0.6704, 0.8376, 0.5838], ["Ga", 0.4996, 1.0, 0.5836], ["Ga", 0.6683, 0.3341, 0.5826], ["Ga", 0.8367, 0.6699, 0.5818], ["Ga", 0.8374, 0.164, 0.584], ["N", 0.1678, 0.6627, 0.5708], ["N", 0.3351, 0.9999, 0.5683], ["N", 0.1712, 0.1708, 0.5694], ["N", 0.3366, 0.5013, 0.5685], ["N", 0.5029, 0.8353, 0.5698], ["N", 0.5035, 0.334, 0.5683], ["N", 0.6673, 0.6685, 0.5705], ["N", 0.8359, 0.0001, 0.5683], ["N", 0.6703, 0.1665, 0.571], ["N", 0.8329, 0.5009, 0.5686], ["N", 0.0032, 0.8305, 0.5676], ["N", 0.0009, 0.332, 0.5698], ["Ga", 0.167, 0.6657, 0.5293], ["Ga", 0.3339, 1.0, 0.5284], ["Ga", 0.1681, 0.1684, 0.5284], ["Ga", 0.3338, 0.5004, 0.5286], ["Ga", 0.5005, 0.8336, 0.5292], ["Ga", 0.5009, 0.3338, 0.5283], ["Ga", 0.6665, 0.6671, 0.5292], ["Ga", 0.8326, 0.0001, 0.5283], ["Ga", 0.6672, 0.1665, 0.5295], ["Ga", 0.8331, 0.4999, 0.5285], ["Ga", 0.0004, 0.8321, 0.5277], ["Ga", 0.9999, 0.3328, 0.5291], ["N", 0.0, 0.5, 0.5153], ["N", 0.1667, 0.8333, 0.5153], ["N", 0.0, 0.0, 0.5153], ["N", 0.1667, 0.3333, 0.5153], ["N", 0.3333, 0.6667, 0.5153], ["N", 0.3333, 0.1667, 0.5153], ["N", 0.5, 0.5, 0.5153], ["N", 0.6667, 0.8333, 0.5153], ["N", 0.5, 0.0, 0.5153], ["N", 0.6667, 0.3333, 0.5153], ["N", 0.8333, 0.6667, 0.5153], ["N", 0.8333, 0.1667, 0.5153], ["Ga", 0.0, 0.5, 0.4747], ["Ga", 0.1667, 0.8333, 0.4747], ["Ga", 0.0, 0.0, 0.4747], ["Ga", 0.1667, 0.3333, 0.4747], ["Ga", 0.3333, 0.6667, 0.4747], ["Ga", 0.3333, 0.1667, 0.4747], ["Ga", 0.5, 0.5, 0.4747], ["Ga", 0.6667, 0.8333, 0.4747], ["Ga", 0.5, 0.0, 0.4747], ["Ga", 0.6667, 0.3333, 0.4747], ["Ga", 0.8333, 0.6667, 0.4747], ["Ga", 0.8333, 0.1667, 0.4747], ["N", 0.1667, 0.6667, 0.4614], ["N", 0.3333, 1.0, 0.4614], ["N", 0.1667, 0.1667, 0.4614], ["N", 0.3333, 0.5, 0.4614], ["N", 0.5, 0.8333, 0.4614], ["N", 0.5, 0.3333, 0.4614], ["N", 0.6667, 0.6667, 0.4614], ["N", 0.8333, 1.0, 0.4614], ["N", 0.6667, 0.1667, 0.4614], ["N", 0.8333, 0.5, 0.4614], ["N", 0.0, 0.8333, 0.4614], ["N", 1.0, 0.3333, 0.4614], ["Ga", 0.1667, 0.6667, 0.4208], ["Ga", 0.3333, 1.0, 0.4208], ["Ga", 0.1667, 0.1667, 0.4208], ["Ga", 0.3333, 0.5, 0.4208], ["Ga", 0.5, 0.8333, 0.4208], ["Ga", 0.5, 0.3333, 0.4208], ["Ga", 0.6667, 0.6667, 0.4208], ["Ga", 0.8333, 1.0, 0.4208], ["Ga", 0.6667, 0.1667, 0.4208], ["Ga", 0.8333, 0.5, 0.4208], ["Ga", 0.0, 0.8333, 0.4208], ["Ga", 1.0, 0.3333, 0.4208], ["N", 0.0, 0.5, 0.4075], ["N", 0.1667, 0.8333, 0.4075], ["N", 0.0, 0.0, 0.4075], ["N", 0.1667, 0.3333, 0.4075], ["N", 0.3333, 0.6667, 0.4075], ["N", 0.3333, 0.1667, 0.4075], ["N", 0.5, 0.5, 0.4075], ["N", 0.6667, 0.8333, 0.4075], ["N", 0.5, 0.0, 0.4075], ["N", 0.6667, 0.3333, 0.4075], ["N", 0.8333, 0.6667, 0.4075], ["N", 0.8333, 0.1667, 0.4075], ["Ga", 0.0, 0.5, 0.3668], ["Ga", 0.1667, 0.8333, 0.3668], ["Ga", 0.0, 0.0, 0.3668], ["Ga", 0.1667, 0.3333, 0.3668], ["Ga", 0.3333, 0.6667, 0.3668], ["Ga", 0.3333, 0.1667, 0.3668], ["Ga", 0.5, 0.5, 0.3668], ["Ga", 0.6667, 0.8333, 0.3668], ["Ga", 0.5, 0.0, 0.3668], ["Ga", 0.6667, 0.3333, 0.3668], ["Ga", 0.8333, 0.6667, 0.3668], ["Ga", 0.8333, 0.1667, 0.3668], ["N", 0.1667, 0.6667, 0.3535], ["N", 0.3333, 1.0, 0.3535], ["N", 0.1667, 0.1667, 0.3535], ["N", 0.3333, 0.5, 0.3535], ["N", 0.5, 0.8333, 0.3535], ["N", 0.5, 0.3333, 0.3535], ["N", 0.6667, 0.6667, 0.3535], ["N", 0.8333, 1.0, 0.3535], ["N", 0.6667, 0.1667, 0.3535], ["N", 0.8333, 0.5, 0.3535], ["N", 0.0, 0.8333, 0.3535], ["N", 1.0, 0.3333, 0.3535], ["H", 0.3333, 1.0, 0.3324], ["H", 0.1667, 0.1667, 0.3324], ["H", 0.3333, 0.5, 0.3324], ["H", 0.5, 0.8333, 0.3324], ["H", 0.6667, 0.6667, 0.3324], ["H", 0.6667, 0.1667, 0.3324], ["H", 0.8333, 0.5, 0.3324], ["H", 0.0, 0.8333, 0.3324], ["H", 1.0, 0.3333, 0.3324], ["Ga", 0.9957, 0.5, 0.0018], ["Ga", 0.1609, 0.8335, 0.9984], ["Ga", 0.9972, 0.0015, 0.0015], ["Ga", 0.1644, 0.3316, 0.0006], ["Ga", 0.3268, 0.6617, 0.9993], ["Ga", 0.3329, 0.1695, 0.0016], ["Ga", 0.5033, 0.5019, 0.0006], ["Ga", 0.6626, 0.8296, 0.9983], ["Ga", 0.496, 0.9983, 0.0009], ["Ga", 0.6643, 0.3327, 0.001], ["Ga", 0.8326, 0.6693, 0.0005], ["Ga", 0.8288, 0.1686, 0.9995], ["N", 0.1643, 0.6693, 0.013], ["N", 0.3288, 0.9984, 0.0126], ["N", 0.1646, 0.167, 0.0139], ["N", 0.3337, 0.4989, 0.0129], ["N", 0.4955, 0.8295, 0.0121], ["N", 0.5001, 0.3355, 0.0146], ["N", 0.6662, 0.6689, 0.0139], ["N", 0.8272, 0.9994, 0.012], ["N", 0.6616, 0.1648, 0.0141], ["N", 0.83, 0.501, 0.0134], ["N", 0.9985, 0.8351, 0.0139], ["N", 0.9967, 0.3321, 0.0137], ["Ga", 0.167, 0.6679, 0.0536], ["Ga", 0.3324, 0.9993, 0.0536], ["Ga", 0.1666, 0.167, 0.0543], ["Ga", 0.3339, 0.5, 0.0536], ["Ga", 0.4998, 0.8324, 0.0533], ["Ga", 0.5005, 0.3341, 0.0544], ["Ga", 0.6668, 0.6672, 0.054], ["Ga", 0.8318, 0.9997, 0.0533], ["Ga", 0.6663, 0.1665, 0.0541], ["Ga", 0.8326, 0.5003, 0.054], ["Ga", 0.0003, 0.8334, 0.054], ["Ga", 0.9993, 0.3326, 0.054], ["N", 0.0, 0.5, 0.0672], ["N", 0.1667, 0.8333, 0.0672], ["N", 0.0, 0.0, 0.0672], ["N", 0.1667, 0.3333, 0.0672], ["N", 0.3333, 0.6667, 0.0672], ["N", 0.3333, 0.1667, 0.0672], ["N", 0.5, 0.5, 0.0672], ["N", 0.6667, 0.8333, 0.0672], ["N", 0.5, 0.0, 0.0672], ["N", 0.6667, 0.3333, 0.0672], ["N", 0.8333, 0.6667, 0.0672], ["N", 0.8333, 0.1667, 0.0672], ["Ga", 0.0, 0.5, 0.1078], ["Ga", 0.1667, 0.8333, 0.1078], ["Ga", 0.0, 0.0, 0.1078], ["Ga", 0.1667, 0.3333, 0.1078], ["Ga", 0.3333, 0.6667, 0.1078], ["Ga", 0.3333, 0.1667, 0.1078], ["Ga", 0.5, 0.5, 0.1078], ["Ga", 0.6667, 0.8333, 0.1078], ["Ga", 0.5, 0.0, 0.1078], ["Ga", 0.6667, 0.3333, 0.1078], ["Ga", 0.8333, 0.6667, 0.1078], ["Ga", 0.8333, 0.1667, 0.1078], ["N", 0.1667, 0.6667, 0.1211], ["N", 0.3333, 1.0, 0.1211], ["N", 0.1667, 0.1667, 0.1211], ["N", 0.3333, 0.5, 0.1211], ["N", 0.5, 0.8333, 0.1211], ["N", 0.5, 0.3333, 0.1211], ["N", 0.6667, 0.6667, 0.1211], ["N", 0.8333, 1.0, 0.1211], ["N", 0.6667, 0.1667, 0.1211], ["N", 0.8333, 0.5, 0.1211], ["N", 0.0, 0.8333, 0.1211], ["N", 1.0, 0.3333, 0.1211], ["Ga", 0.1667, 0.6667, 0.1618], ["Ga", 0.3333, 1.0, 0.1618], ["Ga", 0.1667, 0.1667, 0.1618], ["Ga", 0.3333, 0.5, 0.1618], ["Ga", 0.5, 0.8333, 0.1618], ["Ga", 0.5, 0.3333, 0.1618], ["Ga", 0.6667, 0.6667, 0.1618], ["Ga", 0.8333, 1.0, 0.1618], ["Ga", 0.6667, 0.1667, 0.1618], ["Ga", 0.8333, 0.5, 0.1618], ["Ga", 0.0, 0.8333, 0.1618], ["Ga", 1.0, 0.3333, 0.1618], ["N", 0.0, 0.5, 0.1751], ["N", 0.1667, 0.8333, 0.1751], ["N", 0.0, 0.0, 0.1751], ["N", 0.1667, 0.3333, 0.1751], ["N", 0.3333, 0.6667, 0.1751], ["N", 0.3333, 0.1667, 0.1751], ["N", 0.5, 0.5, 0.1751], ["N", 0.6667, 0.8333, 0.1751], ["N", 0.5, 0.0, 0.1751], ["N", 0.6667, 0.3333, 0.1751], ["N", 0.8333, 0.6667, 0.1751], ["N", 0.8333, 0.1667, 0.1751], ["Ga", 0.0, 0.5, 0.2157], ["Ga", 0.1667, 0.8333, 0.2157], ["Ga", 0.0, 0.0, 0.2157], ["Ga", 0.1667, 0.3333, 0.2157], ["Ga", 0.3333, 0.6667, 0.2157], ["Ga", 0.3333, 0.1667, 0.2157], ["Ga", 0.5, 0.5, 0.2157], ["Ga", 0.6667, 0.8333, 0.2157], ["Ga", 0.5, 0.0, 0.2157], ["Ga", 0.6667, 0.3333, 0.2157], ["Ga", 0.8333, 0.6667, 0.2157], ["Ga", 0.8333, 0.1667, 0.2157], ["N", 0.1667, 0.6667, 0.229], ["N", 0.3333, 1.0, 0.229], ["N", 0.1667, 0.1667, 0.229], ["N", 0.3333, 0.5, 0.229], ["N", 0.5, 0.8333, 0.229], ["N", 0.5, 0.3333, 0.229], ["N", 0.6667, 0.6667, 0.229], ["N", 0.8333, 1.0, 0.229], ["N", 0.6667, 0.1667, 0.229], ["N", 0.8333, 0.5, 0.229], ["N", 0.0, 0.8333, 0.229], ["N", 1.0, 0.3333, 0.229], ["H", 0.3333, 1.0, 0.2501], ["H", 0.1667, 0.1667, 0.2501], ["H", 0.3333, 0.5, 0.2501], ["H", 0.5, 0.8333, 0.2501], ["H", 0.6667, 0.6667, 0.2501], ["H", 0.6667, 0.1667, 0.2501], ["H", 0.8333, 0.5, 0.2501], ["H", 0.0, 0.8333, 0.2501], ["H", 1.0, 0.3333, 0.2501], ["O", 0.9992, 0.9722, 0.6162], ["O", 0.3407, 0.3329, 0.6644], ["O", 0.6477, 0.0242, 0.9138], ["O", 0.8765, 0.6798, 0.8265], ["O", 0.9154, 0.0927, 0.8752], ["O", 0.1757, 0.1732, 0.8613], ["Ta", 0.8862, 0.9988, 0.6391], ["O", 0.2955, 0.6341, 0.9613], ["O", 0.2918, 0.9308, 0.8234], ["O", 0.0061, 0.0138, 0.963], ["Ca", 0.6787, 0.9118, 0.8763], ["O", 0.498, 0.993, 0.9617], ["Ta", 0.3945, 0.9235, 0.856], ["O", 0.6298, 0.6148, 0.8484], ["O", 0.2622, 0.0693, 0.7765], ["Ta", 0.6725, 0.7137, 0.6905], ["Ta", 0.3366, 0.5046, 0.6452], ["O", 0.4748, 0.4615, 0.6201], ["Ca", 0.7273, 0.218, 0.8217], ["Ta", 0.8793, 0.0744, 0.7807], ["Ta", 0.5304, 0.5279, 0.8793], ["O", 0.5439, 0.6728, 0.8008], ["O", 0.0339, 0.8864, 0.8639], ["O", 0.4745, 0.0622, 0.7494], ["O", 0.0733, 0.4378, 0.7436], ["O", 0.864, 0.1483, 0.6222], ["O", 0.6634, 0.3541, 0.6212], ["O", 0.366, 0.1688, 0.6192], ["O", 0.0562, 0.1883, 0.7643], ["Ta", 0.3207, 0.9955, 0.6419], ["O", 0.9899, 0.339, 0.916], ["O", 0.2095, 0.5928, 0.9102], ["O", 0.8363, 0.12, 0.7374], ["O", 0.9083, 0.3864, 0.7964], ["O", 0.3669, 0.5371, 0.8727], ["O", 0.2306, 0.5491, 0.7861], ["Ta", 0.6959, 0.6829, 0.937], ["Ta", 0.3932, 0.0321, 0.7878], ["Ta", 0.9521, 0.2788, 0.8793], ["O", 0.7292, 0.6194, 0.7174], ["O", 0.1367, 0.8448, 0.9601], ["O", 0.1882, 0.8549, 0.6195], ["Ca", 0.5162, 0.8481, 0.6499], ["O", 0.3552, 0.322, 0.9147], ["Ta", 0.2439, 0.6148, 0.872], ["O", 0.0013, 0.5024, 0.9634], ["O", 0.7317, 0.6049, 0.7812], ["O", 0.3007, 0.111, 0.7129], ["Ta", 0.3065, 0.1806, 0.8861], ["Ta", 0.9962, 0.012, 0.8454], ["O", 0.4778, 0.9902, 0.6216], ["Ta", 0.6757, 0.1449, 0.7406], ["O", 0.4642, 0.3402, 0.8681], ["Ta", 0.833, 0.5257, 0.6416], ["O", 0.3621, 0.7215, 0.837], ["O", 0.9441, 0.466, 0.6201], ["Ta", 0.6386, 0.1373, 0.9406], ["O", 0.0603, 0.9518, 0.8144], ["Ca", 0.1025, 0.5887, 0.7038], ["O", 0.7971, 0.2723, 0.8677], ["O", 0.9337, 0.577, 0.7519], ["Ta", 0.3822, 0.9933, 0.709], ["O", 0.6457, 0.3148, 0.9628], ["O", 0.2631, 0.8236, 0.7225], ["Ta", 0.1267, 0.4756, 0.9437], ["Ta", 0.0319, 0.264, 0.7248], ["Ta", 0.0402, 0.9102, 0.9383], ["O", 0.5756, 0.0047, 0.8455], ["Ta", 0.502, 0.3303, 0.6465], ["O", 0.713, 0.0969, 0.7801], ["O", 0.7954, 0.1766, 0.9623], ["O", 0.7994, 0.8739, 0.8401], ["O", 0.662, 0.4814, 0.6643], ["O", 0.8672, 0.814, 0.9176], ["O", 0.3687, 0.0548, 0.8754], ["O", 0.5286, 0.1876, 0.804], ["O", 0.9637, 0.3174, 0.6957], ["O", 0.8383, 0.6985, 0.9628], ["O", 0.1883, 0.3775, 0.6206], ["Ca", 0.4589, 0.796, 0.9315], ["O", 0.4708, 0.173, 0.6662], ["O", 0.154, 0.3463, 0.9627], ["O", 0.357, 0.2102, 0.9645], ["O", 0.0265, 0.0799, 0.7108], ["O", 0.6319, 0.5083, 0.9138], ["O", 0.1861, 0.014, 0.6648], ["O", 0.0372, 0.1485, 0.6601], ["O", 0.4048, 0.8112, 0.8855], ["O", 0.2217, 0.3203, 0.7134], ["O", 0.3765, 0.6625, 0.6211], ["O", 0.162, 0.731, 0.8596], ["O", 0.5879, 0.7058, 0.9053], ["O", 0.5321, 0.3947, 0.7503], ["Ta", 0.0352, 0.5264, 0.7759], ["Ta", 0.7349, 0.7206, 0.8115], ["O", 0.5144, 0.6376, 0.6664], ["O", 0.9478, 0.572, 0.6715], ["O", 0.6212, 0.8077, 0.7116], ["O", 0.8113, 0.8817, 0.7854], ["O", 0.9342, 0.1285, 0.8171], ["Ta", 0.0711, 0.7924, 0.8299], ["Ca", 0.3008, 0.2495, 0.7517], ["Ca", 0.0061, 0.3417, 0.65], ["O", 0.8142, 0.8609, 0.6692], ["O", 0.5888, 0.064, 0.7064], ["O", 0.094, 0.437, 0.8601], ["O", 0.5327, 0.2094, 0.9187], ["O", 0.4193, 0.8591, 0.7834], ["O", 0.1726, 0.0395, 0.9138], ["Ta", 0.7188, 0.5077, 0.7478], ["O", 0.5478, 0.5103, 0.9622], ["O", 0.2175, 0.5213, 0.6693], ["O", 0.7299, 0.33, 0.74], ["O", 0.6395, 0.7916, 0.9596], ["Ta", 0.3888, 0.6984, 0.7997], ["Ta", 0.1776, 0.1538, 0.6873], ["Ta", 0.4966, 0.3324, 0.9409], ["O", 0.699, 0.8745, 0.6216], ["O", 0.0983, 0.689, 0.801], ["O", 0.3604, 0.9023, 0.6721], ["O", 0.8546, 0.673, 0.6203]]}, "structure_after_r2scan": {"lattice_angstrom": [[9.567, 5.524, 0.0], [-9.567, 5.524, 0.0], [0.0, 0.0, 48.167]], "sites_fractional": [["Ga", 0.9951, 0.4951, 0.5827], ["Ga", 0.1691, 0.8331, 0.5818], ["Ga", 0.0037, 0.9981, 0.579], ["Ga", 0.1702, 0.3378, 0.5831], ["Ga", 0.3385, 0.6662, 0.5836], ["Ga", 0.3378, 0.1678, 0.5809], ["Ga", 0.4995, 0.4976, 0.5822], ["Ga", 0.6704, 0.8374, 0.5837], ["Ga", 0.5, 0.9997, 0.5836], ["Ga", 0.6683, 0.3346, 0.5822], ["Ga", 0.8377, 0.6702, 0.5819], ["Ga", 0.8373, 0.1638, 0.5842], ["N", 0.1675, 0.6626, 0.5708], ["N", 0.3358, 0.0001, 0.5682], ["N", 0.1707, 0.1704, 0.5696], ["N", 0.3359, 0.5012, 0.5686], ["N", 0.5025, 0.8346, 0.5698], ["N", 0.5034, 0.3342, 0.5682], ["N", 0.668, 0.6682, 0.5706], ["N", 0.8361, 0.0004, 0.5683], ["N", 0.6705, 0.1668, 0.571], ["N", 0.8328, 0.5011, 0.5685], ["N", 0.0038, 0.8314, 0.5677], ["N", 0.0003, 0.3312, 0.5697], ["Ga", 0.167, 0.6657, 0.5294], ["Ga", 0.334, 0.9999, 0.5284], ["Ga", 0.1678, 0.1683, 0.5286], ["Ga", 0.3336, 0.5004, 0.5286], ["Ga", 0.5003, 0.8335, 0.5293], ["Ga", 0.5009, 0.3339, 0.5283], ["Ga", 0.6667, 0.6672, 0.5293], ["Ga", 0.8327, 0.0002, 0.5284], ["Ga", 0.6673, 0.1665, 0.5295], ["Ga", 0.8332, 0.5002, 0.5285], ["Ga", 0.0005, 0.8324, 0.5279], ["Ga", 0.9998, 0.3326, 0.5291], ["N", 0.0, 0.5, 0.5153], ["N", 0.1667, 0.8333, 0.5153], ["N", 0.0, 0.0, 0.5153], ["N", 0.1667, 0.3333, 0.5153], ["N", 0.3333, 0.6667, 0.5153], ["N", 0.3333, 0.1667, 0.5153], ["N", 0.5, 0.5, 0.5153], ["N", 0.6667, 0.8333, 0.5153], ["N", 0.5, 0.0, 0.5153], ["N", 0.6667, 0.3333, 0.5153], ["N", 0.8333, 0.6667, 0.5153], ["N", 0.8333, 0.1667, 0.5153], ["Ga", 0.0, 0.5, 0.4747], ["Ga", 0.1667, 0.8333, 0.4747], ["Ga", 0.0, 0.0, 0.4747], ["Ga", 0.1667, 0.3333, 0.4747], ["Ga", 0.3333, 0.6667, 0.4747], ["Ga", 0.3333, 0.1667, 0.4747], ["Ga", 0.5, 0.5, 0.4747], ["Ga", 0.6667, 0.8333, 0.4747], ["Ga", 0.5, 0.0, 0.4747], ["Ga", 0.6667, 0.3333, 0.4747], ["Ga", 0.8333, 0.6667, 0.4747], ["Ga", 0.8333, 0.1667, 0.4747], ["N", 0.1667, 0.6667, 0.4614], ["N", 0.3333, 1.0, 0.4614], ["N", 0.1667, 0.1667, 0.4614], ["N", 0.3333, 0.5, 0.4614], ["N", 0.5, 0.8333, 0.4614], ["N", 0.5, 0.3333, 0.4614], ["N", 0.6667, 0.6667, 0.4614], ["N", 0.8333, 1.0, 0.4614], ["N", 0.6667, 0.1667, 0.4614], ["N", 0.8333, 0.5, 0.4614], ["N", 0.0, 0.8333, 0.4614], ["N", 1.0, 0.3333, 0.4614], ["Ga", 0.1667, 0.6667, 0.4208], ["Ga", 0.3333, 1.0, 0.4208], ["Ga", 0.1667, 0.1667, 0.4208], ["Ga", 0.3333, 0.5, 0.4208], ["Ga", 0.5, 0.8333, 0.4208], ["Ga", 0.5, 0.3333, 0.4208], ["Ga", 0.6667, 0.6667, 0.4208], ["Ga", 0.8333, 1.0, 0.4208], ["Ga", 0.6667, 0.1667, 0.4208], ["Ga", 0.8333, 0.5, 0.4208], ["Ga", 0.0, 0.8333, 0.4208], ["Ga", 1.0, 0.3333, 0.4208], ["N", 0.0, 0.5, 0.4075], ["N", 0.1667, 0.8333, 0.4075], ["N", 0.0, 0.0, 0.4075], ["N", 0.1667, 0.3333, 0.4075], ["N", 0.3333, 0.6667, 0.4075], ["N", 0.3333, 0.1667, 0.4075], ["N", 0.5, 0.5, 0.4075], ["N", 0.6667, 0.8333, 0.4075], ["N", 0.5, 0.0, 0.4075], ["N", 0.6667, 0.3333, 0.4075], ["N", 0.8333, 0.6667, 0.4075], ["N", 0.8333, 0.1667, 0.4075], ["Ga", 0.0, 0.5, 0.3668], ["Ga", 0.1667, 0.8333, 0.3668], ["Ga", 0.0, 0.0, 0.3668], ["Ga", 0.1667, 0.3333, 0.3668], ["Ga", 0.3333, 0.6667, 0.3668], ["Ga", 0.3333, 0.1667, 0.3668], ["Ga", 0.5, 0.5, 0.3668], ["Ga", 0.6667, 0.8333, 0.3668], ["Ga", 0.5, 0.0, 0.3668], ["Ga", 0.6667, 0.3333, 0.3668], ["Ga", 0.8333, 0.6667, 0.3668], ["Ga", 0.8333, 0.1667, 0.3668], ["N", 0.1667, 0.6667, 0.3535], ["N", 0.3333, 1.0, 0.3535], ["N", 0.1667, 0.1667, 0.3535], ["N", 0.3333, 0.5, 0.3535], ["N", 0.5, 0.8333, 0.3535], ["N", 0.5, 0.3333, 0.3535], ["N", 0.6667, 0.6667, 0.3535], ["N", 0.8333, 1.0, 0.3535], ["N", 0.6667, 0.1667, 0.3535], ["N", 0.8333, 0.5, 0.3535], ["N", 0.0, 0.8333, 0.3535], ["N", 1.0, 0.3333, 0.3535], ["H", 0.3333, 1.0, 0.3324], ["H", 0.1667, 0.1667, 0.3324], ["H", 0.3333, 0.5, 0.3324], ["H", 0.5, 0.8333, 0.3324], ["H", 0.6667, 0.6667, 0.3324], ["H", 0.6667, 0.1667, 0.3324], ["H", 0.8333, 0.5, 0.3324], ["H", 0.0, 0.8333, 0.3324], ["H", 1.0, 0.3333, 0.3324], ["Ga", 0.9965, 0.4998, 0.0013], ["Ga", 0.1616, 0.8332, 0.9985], ["Ga", 0.9979, 0.0015, 0.0014], ["Ga", 0.1649, 0.3318, 0.0006], ["Ga", 0.3268, 0.6611, 0.9993], ["Ga", 0.3329, 0.1697, 0.0016], ["Ga", 0.5041, 0.5018, 0.0006], ["Ga", 0.6628, 0.8288, 0.9982], ["Ga", 0.4963, 0.9978, 0.0008], ["Ga", 0.6645, 0.3319, 0.0007], ["Ga", 0.8339, 0.6696, 0.0002], ["Ga", 0.8287, 0.168, 0.9992], ["N", 0.1644, 0.6688, 0.013], ["N", 0.3296, 0.9988, 0.0125], ["N", 0.1648, 0.1671, 0.014], ["N", 0.3345, 0.4988, 0.0129], ["N", 0.4961, 0.8292, 0.0121], ["N", 0.501, 0.3354, 0.0145], ["N", 0.6675, 0.6688, 0.0138], ["N", 0.8276, 0.999, 0.012], ["N", 0.6619, 0.1645, 0.0141], ["N", 0.8307, 0.5007, 0.0131], ["N", 0.9994, 0.8353, 0.0139], ["N", 0.9968, 0.3318, 0.0135], ["Ga", 0.1668, 0.6677, 0.0536], ["Ga", 0.3325, 0.9994, 0.0536], ["Ga", 0.1665, 0.167, 0.0543], ["Ga", 0.3339, 0.5, 0.0536], ["Ga", 0.4998, 0.8324, 0.0533], ["Ga", 0.5006, 0.3341, 0.0544], ["Ga", 0.667, 0.6673, 0.0539], ["Ga", 0.8318, 0.9997, 0.0532], ["Ga", 0.6662, 0.1665, 0.0541], ["Ga", 0.8327, 0.5003, 0.0538], ["Ga", 0.0003, 0.8334, 0.054], ["Ga", 0.9993, 0.3327, 0.0539], ["N", 0.0, 0.5, 0.0672], ["N", 0.1667, 0.8333, 0.0672], ["N", 0.0, 0.0, 0.0672], ["N", 0.1667, 0.3333, 0.0672], ["N", 0.3333, 0.6667, 0.0672], ["N", 0.3333, 0.1667, 0.0672], ["N", 0.5, 0.5, 0.0672], ["N", 0.6667, 0.8333, 0.0672], ["N", 0.5, 0.0, 0.0672], ["N", 0.6667, 0.3333, 0.0672], ["N", 0.8333, 0.6667, 0.0672], ["N", 0.8333, 0.1667, 0.0672], ["Ga", 0.0, 0.5, 0.1078], ["Ga", 0.1667, 0.8333, 0.1078], ["Ga", 0.0, 0.0, 0.1078], ["Ga", 0.1667, 0.3333, 0.1078], ["Ga", 0.3333, 0.6667, 0.1078], ["Ga", 0.3333, 0.1667, 0.1078], ["Ga", 0.5, 0.5, 0.1078], ["Ga", 0.6667, 0.8333, 0.1078], ["Ga", 0.5, 0.0, 0.1078], ["Ga", 0.6667, 0.3333, 0.1078], ["Ga", 0.8333, 0.6667, 0.1078], ["Ga", 0.8333, 0.1667, 0.1078], ["N", 0.1667, 0.6667, 0.1211], ["N", 0.3333, 1.0, 0.1211], ["N", 0.1667, 0.1667, 0.1211], ["N", 0.3333, 0.5, 0.1211], ["N", 0.5, 0.8333, 0.1211], ["N", 0.5, 0.3333, 0.1211], ["N", 0.6667, 0.6667, 0.1211], ["N", 0.8333, 1.0, 0.1211], ["N", 0.6667, 0.1667, 0.1211], ["N", 0.8333, 0.5, 0.1211], ["N", 0.0, 0.8333, 0.1211], ["N", 1.0, 0.3333, 0.1211], ["Ga", 0.1667, 0.6667, 0.1618], ["Ga", 0.3333, 1.0, 0.1618], ["Ga", 0.1667, 0.1667, 0.1618], ["Ga", 0.3333, 0.5, 0.1618], ["Ga", 0.5, 0.8333, 0.1618], ["Ga", 0.5, 0.3333, 0.1618], ["Ga", 0.6667, 0.6667, 0.1618], ["Ga", 0.8333, 1.0, 0.1618], ["Ga", 0.6667, 0.1667, 0.1618], ["Ga", 0.8333, 0.5, 0.1618], ["Ga", 0.0, 0.8333, 0.1618], ["Ga", 1.0, 0.3333, 0.1618], ["N", 0.0, 0.5, 0.1751], ["N", 0.1667, 0.8333, 0.1751], ["N", 0.0, 0.0, 0.1751], ["N", 0.1667, 0.3333, 0.1751], ["N", 0.3333, 0.6667, 0.1751], ["N", 0.3333, 0.1667, 0.1751], ["N", 0.5, 0.5, 0.1751], ["N", 0.6667, 0.8333, 0.1751], ["N", 0.5, 0.0, 0.1751], ["N", 0.6667, 0.3333, 0.1751], ["N", 0.8333, 0.6667, 0.1751], ["N", 0.8333, 0.1667, 0.1751], ["Ga", 0.0, 0.5, 0.2157], ["Ga", 0.1667, 0.8333, 0.2157], ["Ga", 0.0, 0.0, 0.2157], ["Ga", 0.1667, 0.3333, 0.2157], ["Ga", 0.3333, 0.6667, 0.2157], ["Ga", 0.3333, 0.1667, 0.2157], ["Ga", 0.5, 0.5, 0.2157], ["Ga", 0.6667, 0.8333, 0.2157], ["Ga", 0.5, 0.0, 0.2157], ["Ga", 0.6667, 0.3333, 0.2157], ["Ga", 0.8333, 0.6667, 0.2157], ["Ga", 0.8333, 0.1667, 0.2157], ["N", 0.1667, 0.6667, 0.229], ["N", 0.3333, 1.0, 0.229], ["N", 0.1667, 0.1667, 0.229], ["N", 0.3333, 0.5, 0.229], ["N", 0.5, 0.8333, 0.229], ["N", 0.5, 0.3333, 0.229], ["N", 0.6667, 0.6667, 0.229], ["N", 0.8333, 1.0, 0.229], ["N", 0.6667, 0.1667, 0.229], ["N", 0.8333, 0.5, 0.229], ["N", 0.0, 0.8333, 0.229], ["N", 1.0, 0.3333, 0.229], ["H", 0.3333, 1.0, 0.2501], ["H", 0.1667, 0.1667, 0.2501], ["H", 0.3333, 0.5, 0.2501], ["H", 0.5, 0.8333, 0.2501], ["H", 0.6667, 0.6667, 0.2501], ["H", 0.6667, 0.1667, 0.2501], ["H", 0.8333, 0.5, 0.2501], ["H", 0.0, 0.8333, 0.2501], ["H", 1.0, 0.3333, 0.2501], ["O", 0.9941, 0.9691, 0.6167], ["O", 0.3357, 0.3295, 0.6639], ["O", 0.6453, 0.0203, 0.9137], ["O", 0.8788, 0.6692, 0.827], ["O", 0.918, 0.0845, 0.8753], ["O", 0.1803, 0.1632, 0.862], ["Ta", 0.8822, 0.9966, 0.6398], ["O", 0.2956, 0.632, 0.9615], ["O", 0.2929, 0.9186, 0.8236], ["O", 0.0082, 0.0125, 0.9631], ["Ca", 0.6815, 0.9042, 0.8765], ["O", 0.497, 0.9897, 0.9616], ["Ta", 0.3972, 0.914, 0.8561], ["O", 0.636, 0.6034, 0.8492], ["O", 0.2599, 0.0497, 0.7756], ["Ta", 0.6675, 0.6993, 0.6905], ["Ta", 0.3302, 0.5024, 0.6453], ["O", 0.4686, 0.4603, 0.6197], ["Ca", 0.7252, 0.2111, 0.8219], ["Ta", 0.8819, 0.0656, 0.7812], ["Ta", 0.5335, 0.5161, 0.8796], ["O", 0.5491, 0.6633, 0.8018], ["O", 0.0339, 0.8741, 0.8643], ["O", 0.4775, 0.0525, 0.7497], ["O", 0.0822, 0.4298, 0.7447], ["O", 0.8614, 0.1458, 0.6225], ["O", 0.662, 0.3566, 0.6209], ["O", 0.3672, 0.1694, 0.6189], ["O", 0.0603, 0.1793, 0.7649], ["Ta", 0.3257, 0.9979, 0.6416], ["O", 0.9926, 0.3334, 0.916], ["O", 0.2151, 0.5873, 0.9101], ["O", 0.8406, 0.1091, 0.7383], ["O", 0.909, 0.3735, 0.7962], ["O", 0.3725, 0.5295, 0.8722], ["O", 0.2315, 0.5369, 0.7878], ["Ta", 0.6978, 0.6815, 0.9368], ["Ta", 0.3927, 0.0181, 0.788], ["Ta", 0.9554, 0.271, 0.8794], ["O", 0.7347, 0.607, 0.7165], ["O", 0.1391, 0.8429, 0.9603], ["O", 0.1934, 0.857, 0.6193], ["Ca", 0.5174, 0.8458, 0.65], ["O", 0.3613, 0.3255, 0.9139], ["Ta", 0.2493, 0.6056, 0.8717], ["O", 0.0016, 0.4995, 0.9629], ["O", 0.7373, 0.5963, 0.7809], ["O", 0.2997, 0.0975, 0.7122], ["Ta", 0.3119, 0.1732, 0.8868], ["Ta", 0.9985, 0.0019, 0.8461], ["O", 0.4815, 0.9907, 0.6216], ["Ta", 0.6787, 0.1324, 0.7406], ["O", 0.4702, 0.3302, 0.8679], ["Ta", 0.8307, 0.522, 0.6411], ["O", 0.3654, 0.7143, 0.8369], ["O", 0.9393, 0.4598, 0.6195], ["Ta", 0.6364, 0.1334, 0.9403], ["O", 0.0644, 0.9421, 0.8151], ["Ca", 0.0885, 0.5724, 0.7057], ["O", 0.8018, 0.2672, 0.8677], ["O", 0.9381, 0.5637, 0.7512], ["Ta", 0.3812, 0.9797, 0.7104], ["O", 0.6453, 0.3121, 0.9625], ["O", 0.2607, 0.8088, 0.7228], ["Ta", 0.1276, 0.4722, 0.9435], ["Ta", 0.0371, 0.2547, 0.7258], ["Ta", 0.0406, 0.9067, 0.9387], ["O", 0.5786, 0.997, 0.8456], ["Ta", 0.5001, 0.3327, 0.646], ["O", 0.7148, 0.0862, 0.7807], ["O", 0.7926, 0.172, 0.9621], ["O", 0.8022, 0.8638, 0.8405], ["O", 0.6597, 0.4886, 0.6633], ["O", 0.8676, 0.8148, 0.9175], ["O", 0.3682, 0.0435, 0.8755], ["O", 0.525, 0.1759, 0.804], ["O", 0.9643, 0.3092, 0.6975], ["O", 0.8441, 0.6998, 0.9625], ["O", 0.1817, 0.3757, 0.6207], ["Ca", 0.458, 0.7909, 0.9314], ["O", 0.4753, 0.1774, 0.6653], ["O", 0.1567, 0.3447, 0.9626], ["O", 0.355, 0.211, 0.9646], ["O", 0.0302, 0.0731, 0.7109], ["O", 0.6385, 0.5052, 0.9144], ["O", 0.1855, 0.0127, 0.6634], ["O", 0.0348, 0.1453, 0.6607], ["O", 0.4092, 0.8024, 0.8853], ["O", 0.2261, 0.3122, 0.7139], ["O", 0.3725, 0.6616, 0.6214], ["O", 0.1647, 0.7209, 0.8599], ["O", 0.589, 0.6997, 0.9056], ["O", 0.5363, 0.3851, 0.75], ["Ta", 0.0381, 0.5154, 0.7765], ["Ta", 0.7401, 0.7115, 0.8112], ["O", 0.5079, 0.6324, 0.6665], ["O", 0.9391, 0.5504, 0.6715], ["O", 0.6123, 0.7786, 0.7145], ["O", 0.816, 0.8728, 0.7857], ["O", 0.9381, 0.1176, 0.8177], ["Ta", 0.0731, 0.7819, 0.8305], ["Ca", 0.3046, 0.2365, 0.7518], ["Ca", 0.9991, 0.339, 0.6512], ["O", 0.8014, 0.8583, 0.6701], ["O", 0.5892, 0.0471, 0.7068], ["O", 0.0991, 0.4278, 0.8602], ["O", 0.524, 0.202, 0.9189], ["O", 0.4193, 0.8464, 0.7834], ["O", 0.1764, 0.0375, 0.9146], ["Ta", 0.7226, 0.4973, 0.7473], ["O", 0.5491, 0.5091, 0.9624], ["O", 0.2109, 0.5159, 0.6696], ["O", 0.7308, 0.3169, 0.7393], ["O", 0.6401, 0.7887, 0.9598], ["Ta", 0.3928, 0.6871, 0.7999], ["Ta", 0.1788, 0.1487, 0.6867], ["Ta", 0.4958, 0.3312, 0.9411], ["O", 0.6972, 0.8726, 0.6213], ["O", 0.0979, 0.6784, 0.801], ["O", 0.3628, 0.9053, 0.6724], ["O", 0.861, 0.6742, 0.6203]]}, "definitions": "The barrier for holes is the channel's valence edge less the insulator's, and that for electrons is the insulator's conduction edge less the channel's. By our own rule, the glass's valence edge passes over one filled level for every 20 anions, which in oxides usually puts it 0.2 to 0.7 eV under the highest, and with nitrogen can put it further. Its conduction edge passes over up to as many empty levels that are spread over fewer than ten atoms.", "run_times": ["r²SCAN and HSE06 on the channel's crystal (4 atoms): 11 s on 16 vCPUs (Intel Xeon).", "melt, quench and vibrations of the glass with PET-MAD, 6 runs (96 atoms): 1,748 to 2,634 s each on 4 vCPUs (AMD EPYC).", "r²SCAN relaxation of the glass in the DFT code, 6 runs (96 atoms): 156 to 643 s each on 16 vCPUs (AMD EPYC, Intel Xeon).", "levels of the glass in the DFT code, once with HSE06 and twice with dielectric-dependent PBE0, 6 runs (96 atoms): 288 to 598 s each on 16 vCPUs (Intel Xeon).", "melt and quench of the insulator on the channel with PET-MAD, 10 runs (289 atoms): 1,158 to 1,967 s each on 16 vCPUs (AMD EPYC, Intel Xeon).", "r²SCAN relaxation of the stack in the DFT code, 10 runs (379 atoms): 460 to 1,231 s each on 16 vCPUs (AMD EPYC, Intel Xeon)."]}